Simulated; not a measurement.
{"formula": "CsRbFe2Se4", "space_group": "C2", "property": "relaxed structure and formation energy", "method": {"name": "r²SCAN+rVV10", "program": "dft"}, "notes": ["A learned potential took the relaxation's first steps, and DFT finished it. No distortion of lower symmetry was looked for, except any that an order of spins or orbitals brings, so the crystal may be unstable against one.", "The hull is built from a list of measured and predicted phases of these elements, in the same method. Most of those were relaxed by a learned potential and then loosely by DFT, which in a few left the potential's cell as it was.", "In our tests the cohesive energies of 22 transition metals missed by 0.4 eV per atom on average, and a compound carries its elements' errors in proportion.", "A label such as Fe1 counts that element's sites, in the structure's order.", "Our list of phases has no other structure of this formula, so none was compared.", "Without a U, the gap in r²SCAN+rVV10 of a compound with moments on an open d shell can be several times too narrow.", "r²SCAN+rVV10 can choose the wrong magnetic order, or give one to a crystal that really has none."], "structure": {"cell": {"a": 7.516, "b": 12.268, "c": 5.718, "beta": 112.31}, "sites": [["Cs", "2a", 0, 0, 0], ["Rb", "2b", 0, 0.7161, 0.5], ["Fe", "2a", 0, 0.357, 0], ["Fe", "2b", 0, 0.3534, 0.5], ["Se", "4c", 0.1881, 0.4646, 0.3468], ["Se", "4c", 0.1944, 0.2484, 0.8495]], "relaxed_in": "r²SCAN+rVV10", "before_relaxation": {"source": "a calculated one from the Open Quantum Materials Database", "space_group": "C2", "cell": {"a": 7.549, "b": 12.187, "c": 5.671, "beta": 111.87}, "sites": [["Cs", "2a", 0, 0, 0], ["Rb", "2b", 0, 0.7213, 0.5], ["Fe", "2a", 0, 0.3596, 0], ["Fe", "2b", 0, 0.3576, 0.5], ["Se", "4c", 0.1818, 0.4686, 0.3406], ["Se", "4c", 0.1884, 0.2513, 0.8431]]}}, "values": {"formation_energy_eV_per_atom": -0.95, "energy_above_hull_meV_per_atom": 4, "cohesive_energy_eV_per_atom": 3.73, "band_gap_eV": 1.11, "gap_is_direct": false, "least_direct_gap_eV": 1.32, "density_g_per_cm3": 4.4, "volume_Å3_per_atom": 30.48, "magnetic_order": "ferrimagnetic", "kind_of_order_is_decided_in_this_method": true, "net_moment_μB_per_formula_unit": 0.0, "dimensions_of_bonding": 3, "is_polar": true, "nearest_neighbours_Å": {"Fe–Se": 2.36, "Rb–Se": 3.57, "Cs–Se": 3.6}, "neighbours": {"Cs": "8 Se at 3.60 to 3.75 Å", "Rb": "8 Se at 3.57 to 3.74 Å", "Fe1": "4 Se (2 at 2.36 and 2 at 2.37 Å) and 2 Fe at 2.86 Å [FeSe₄ tetrahedron, angles 105 to 112°]", "Fe2": "4 Se at 2.36 Å and 2 Fe at 2.86 Å [FeSe₄ tetrahedron, angles 105 to 114°]", "Se1": "2 Fe at 2.36 Å (75° apart), 2 Cs at 3.60 and 3.63 Å and 2 Rb at 3.64 and 3.74 Å", "Se2": "2 Fe at 2.36 and 2.37 Å (74° apart), 2 Rb at 3.57 and 3.59 Å and 2 Cs at 3.62 and 3.75 Å"}, "lowest_mixture_of_other_formulas": [{"formula": "CsFeSe2", "space_group": "Immm", "share_of_atoms": 0.5, "formation_energy_eV_per_atom": -0.975, "structure_is_by_analogy": true}, {"formula": "RbFeSe2", "space_group": "C2/c", "share_of_atoms": 0.5, "formation_energy_eV_per_atom": -0.933, "structure_is_from": "the Materials Project"}], "energy_above_that_mixture_meV_per_atom": 4}, "notes_on_the_results": {"notes": ["Through its 4 Se, each Fe shares edges with 2 Fe. That count leaves out Cs and Rb.", "The formation energy is relative to bcc Cs, bcc Rb, ferromagnetic bcc Fe and trigonal Se.", "Its opposed Fe moments are equal, as in an antiferromagnet, and it counts as ferrimagnetic only because no symmetry relates their sites.", "The band gap runs from the top of the valence bands at the zone-boundary point k = (0, 0, 0.5) in the spin of the positive moments to the bottom of the conduction bands at the zone-boundary point k = (0, 1, 0) in the other. The least direct gap within one spin lies at the zone-boundary point k = (0, 0, 0.5). Here k is in the reciprocal axes of the conventional cell."], "on_the_method": {"known_error": "On compounds with a large volume per atom in our tests, it missed measured formation enthalpies by 0.06 eV per atom and volumes by 1.7% on average. Its competing phases and elements may have used any of our builds. Put on one zero, their energies agreed within 0.13 meV per atom in nine of ten, but about one magnetic run in fifty ended in another state."}}, "run_times": {"relaxation_and_ground_state": ["The learned potential PET-OMat, first guess at the structure, which DFT may not use (8 atoms): 9 s on 4 vCPUs (AMD EPYC).", "r²SCAN+rVV10 single point, 3 runs (8 atoms): from 9 s (150 k-points, light settings) to 43 s (36 k-points, spin-polarised) on 4 vCPUs, summing to 76 s.", "r²SCAN+rVV10 single point, 26 runs (spin-polarised): from 10 s (8 atoms, 150 k-points, light settings) to 1.7 min (32 atoms, 40 k-points, light settings) on 16 vCPUs (Intel Xeon), summing to 15 min.", "r²SCAN+rVV10 relaxation, 9 runs (spin-polarised): from 12 s (8 atoms, 45 k-points, 5 steps) to 2.7 min (16 atoms, 96 k-points, 13 steps) on 16 vCPUs (Intel Xeon), summing to 15 min.", "r²SCAN+rVV10 single point, 4 runs (8 atoms, spin-polarised, light settings): from 37 s to 52 s (both of those: 150 k-points) on 16 vCPUs (Intel Xeon), summing to 2.8 min.", "r²SCAN+rVV10 single point (8 atoms, 36 k-points, spin-polarised): 57 s on 4 vCPUs (Intel Xeon).", "r²SCAN+rVV10 single point with band energies, 3 runs (8 atoms, 150 k-points, spin-polarised): from 14 s (bands at 32 k-points) to 33 s (bands at 99 k-points) on 16 vCPUs (Intel Xeon), summing to 75 s.", "Together these used 9.2 vCPU-hours."]}}